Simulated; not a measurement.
{"formula": "CsRbThCl6", "space_group": "P-31c", "property": "refractive index and optical absorption", "method": {"name": "r²SCAN+rVV10 by independent particles, moved to HSE06's gap, without excitons, local fields, phonons or spin–orbit coupling", "program": "dft", "known_error": "In our tests on 54 crystals with direct gaps over 1.2 eV, it missed the refractive index measured below the gap by 3% on average, while Abbe numbers were about a quarter too high, and absorption near the edge was often only half the measured."}, "notes": ["The onsets rest on HSE06's gap, which is too narrow in such halides, and leave out excitons, which lower a real edge and so take back part of that error. In our tests on five, that gap lay from 1.5 eV under the measured edge of absorption to 0.3 above it.", "Coordinates of k are in the reciprocal axes of the conventional cell.", "The remaining notes are on the crystal's structure and ground state.", "The gap of a halide in r²SCAN+rVV10 is typically 25 to 35% too narrow, by our tests."], "values": {"refractive_index_at_long_wavelengths": 1.58, "electronic_permittivity": 2.5, "refractive_index_at_589_nm": 1.6, "refractive_index_at_589_nm_by_polarisation": {"across c": 1.61, "along c": 1.59}, "birefringence_at_long_wavelengths": 0.018, "birefringence_at_589_nm": 0.019, "abbe_number": 46, "onset_of_direct_absorption_at_1_per_μm_eV": 6.84, "onset_above_band_gap_eV": 0.22, "onset_of_direct_absorption_at_10_per_μm_eV": 6.88, "direct_absorption_at_589_nm_per_μm": 0, "efficiency_of_an_ideal_solar_cell_0.5_μm_thick_by_direct_absorption_percent": 0.0}, "structure": {"cell": {"a": 8.142, "c": 12.237}, "sites": [["Cs", "2b", 0, 0, 0], ["Rb", "2c", "1/3", "2/3", 0.25], ["Th", "2d", "2/3", "1/3", 0.25], ["Cl", "12i", 0.0539, 0.3991, 0.6266]], "relaxed_in": "r²SCAN+rVV10", "starting_structure": "a calculated one from the Alexandria database"}, "ground_state": {"method": "r²SCAN+rVV10", "program": "dft", "energy_above_hull_meV_per_atom": 87, "magnetic_order": "none"}, "notes_on_the_results": {"notes": ["Every transition is moved up by 1.36 eV, which makes the least direct gap 6.67 eV, as in HSE06. The band gap in HSE06 is 6.62 eV, and without phonons nothing is absorbed between the two.", "The transition across r²SCAN+rVV10's least direct gap, at a point near k = (0.67, −0.33, 0.34), is forbidden or nearly so: its Kane energy 2|p|²/m is under 0.01 eV. The first transition at that point whose mean Kane energy is 1 eV or more lies 1.23 eV higher.", "Up to 14 eV, the mean ε₂, smoothed by 0.1 eV, has 5 peaks, of which the lowest in energy and the most prominent are 1.8 at 7.2 eV, 4.7 at 8.1 eV, 2.8 at 8.9 eV and 2.7 at 11.5 eV."]}, "run_times": {"this_property": ["HSE06 single point with band energies (18 atoms, 12 k-points, bands at 2 k-points): 29 s on 16 vCPUs (Intel Xeon).", "r²SCAN+rVV10 single point with independent-particle optics (18 atoms, 24 k-points, 214 bands, k·p interpolation between the k-points): 3.4 min on 4 vCPUs (Intel Xeon).", "r²SCAN+rVV10 single point with independent-particle optics (18 atoms, 24 k-points, 1 k-point for the optics, 86 empty bands): 1.8 min on 4 vCPUs (Intel Xeon).", "Together these used 28 vCPU-minutes."]}}